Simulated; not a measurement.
{"formula": "Bi2(SO4)(TeO3)2", "space_group": "C2/c", "property": "surface energy and band edges", "of": {"face": "(3 1 0)", "termination": "Bi, with BiO at 0.34 Å beneath it as cut"}, "method": {"name": "r²SCAN on a slab, with HSE06 for the band edges that are marked so", "program": "dft", "known_error": "In our tests on ten faces, ionisation energies were on average 0.4 eV off in HSE06 and 0.8 in r²SCAN, and up to 1.1 and 1.7 too low (MgO), and seven faces' affinities 0.3 and 0.4 eV off on average, and up to 0.9 and 1.2; the surface energy is untested."}, "notes": ["The band edges are the crystal's own, and leave out the face's states in the gap.", "The slab is bare and stoichiometric. A learned potential (PET-OMat) chose its cut and starting positions, from which r²SCAN relaxed it, with its middle held. A reconstruction may have been missed.", "The remaining notes are on the crystal's structure and ground state.", "With spin–orbit coupling a gap in r²SCAN is usually too narrow, so it needn't be nearer the real one than the gap without."], "caution": "Some of these results are doubtful; see the notes after them.", "values": {"surface_energy_J_per_m2": 0.32, "ionisation_energy_eV": 6.38, "electron_affinity_eV": 2.32, "ionisation_energy_hse06_eV": 6.98, "electron_affinity_hse06_eV": 2.04, "gap_at_face_eV": 3.62, "empty_surface_states_below_conduction_bottom_eV": 0.43, "tensile_surface_stress_averaged_over_directions_N_per_m": 0.5, "outer_atoms_move_out_from_slab_middle_A": {"Bi": -0.46}}, "structure": {"cell": {"a": 15.829, "b": 7.563, "c": 8.117, "beta": 112.79}, "sites": [["Bi", "8f", 0.1814, 0.1479, 0.1436], ["Te", "8f", 0.1139, 0.4263, 0.4647], ["S", "4e", 0, 0.8979, 0.25], ["O", "8f", 0.0128, 0.214, 0.9083], ["O", "8f", 0.0833, 0.0093, 0.2988], ["O", "8f", 0.1244, 0.3703, 0.2461], ["O", "8f", 0.1957, 0.2665, 0.6218], ["O", "8f", 0.2013, 0.3879, 0.0056]], "relaxed_in": "r²SCAN", "starting_structure": "a calculated one from the Materials Cloud three-dimensional crystals database, as copied in the data set Massive Atomic Diversity", "slab": {"atoms": 150, "thickness_A": 20.5, "surface_cell": {"a": 8.12, "b": 13.83, "gamma": 102.8}}}, "ground_state": {"method": "r²SCAN", "program": "dft", "energy_above_hull_meV_per_atom": 0, "magnetic_order": "none"}, "notes_on_the_results": {"notes": ["Relaxing moves O atoms by up to 1.9 Å, so the values are of a face that has rearranged, and may no longer end as it was cut.", "The cut breaks 7.3 Bi–O (2.23 to 2.66 Å) bonds per nm², besides 1.8 Bi–O (2.88 Å) contacts, for the two new faces together.", "The values leave out spin–orbit coupling, which takes the crystal's gap from 4.05 to 3.67 eV, and can move both band edges.", "The remaining notes are on the crystal's structure and ground state.", "Without spin–orbit coupling, a wide gap in r²SCAN of an oxide of Bi is typically within about 10% of the measured edge of absorption."]}, "run_times": {"this_property": ["The learned potential PET-OMat, first guess at the structure, which DFT may not use (30 atoms): 9 s on 4 vCPUs (AMD EPYC).", "The learned potential PET-OMat, screening and relaxations of candidate slabs, 3 runs (at most 128 atoms): from 6.2 min (1 face) to 21 min (14 faces) on 16 vCPUs (AMD EPYC), summing to 34 min.", "r²SCAN relaxation in a fixed cell, 5 runs (cell with vacuum): from 37 s (60 atoms, 4 k-points, 9 steps) to 1.8 min (150 atoms, 4 k-points, 7 steps) on 16 vCPUs (AMD EPYC), summing to 5.6 min.", "r²SCAN single point, 7 runs (cell with vacuum): from 17 s (60 atoms, 4 k-points) to 84 s (150 atoms, 6 k-points) on 16 vCPUs (AMD EPYC), summing to 3.7 min.", "r²SCAN single point, 3 runs (30 atoms, 36 k-points): 15 to 22 s each on 4 vCPUs (AMD EPYC), summing to 58 s.", "r²SCAN single point with band energies, 2 runs (cell with vacuum): 58 s (90 atoms, 9 k-points, bands at 16 k-points) and 3.5 min (150 atoms, 6 k-points, bands at 17 k-points) on 16 vCPUs (AMD EPYC).", "r²SCAN single point with band energies (30 atoms, 16 k-points, bands at 1 k-point): 9 s on 4 vCPUs (AMD EPYC).", "HSE06 single point with band energies (30 atoms, 16 k-points, bands at 2 k-points): 44 s on 16 vCPUs (AMD EPYC).", "HSE06 single point, 2 runs (cell with vacuum): 70 s (60 atoms, 4 k-points) and 1.8 min (90 atoms, 2 k-points) on 16 vCPUs (AMD EPYC).", "Together these used 14 vCPU-hours.", "These runs were for 3 cuts of its faces together."]}}